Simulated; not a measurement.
{"formula": "RbAcCuO3", "space_group": "C2/m", "property": "magnetic ground state among collinear orders", "method": {"name": "r²SCAN+U (U = 3 eV on Cu)", "program": "dft", "known_error": "It can choose the wrong order, or give one to a crystal that really has none, and on three antiferromagnets of divalent Cu in our tests, r²SCAN with a U made the strongest coupling 1.3 to 1.9 times the measured one."}, "notes": ["The moments are spins alone, and a site's is that within a sphere whose radius is about 0.4 of its atom's shortest bond.", "A label such as O2 counts that element's sites, in the structure's order.", "The values with spin–orbit coupling rest on a further run, with no atom moved and the spins started along c. All the others leave it out.", "In our tests on ten oxides and oxychlorides of divalent Cu, the gap in r²SCAN with a U missed measured ones by 0.4 eV on average, and was from 1.0 too narrow to 0.4 too wide."], "caution": "Some of these results are doubtful; see the notes after them.", "values": {"magnetic_order": "antiferromagnetic", "kind_of_order_is_decided_in_this_method": true, "net_moment_μB_per_formula_unit": 0.0, "site_moments_μB": {"Cu": [0.53, -0.53], "O2": [0.06, -0.06], "O3": [0.07, -0.07]}, "with_spin_orbit": {"sizes_of_spin_moments_μB": {"Cu": 0.52}}, "without_it_on_the_same_k_points": {"sizes_of_spin_moments_μB": {"Cu": 0.53}}, "list_of_orders": [{"order": "the ground state's order (spins opposed in all of the Cu–Cu pairs at 3.37 Å, all at 4.07 Å, all at 4.42 Å and half at 6.81 Å)", "energy_meV_per_magnetic_atom": -173}, {"order": "spins opposed in all of the Cu–Cu pairs at 3.37 Å, all at 4.07 Å, none at 4.42 Å and half at 6.81 Å", "energy_meV_per_magnetic_atom": -172}, {"order": "spins opposed in none of the Cu–Cu pairs at 3.37 Å, all at 4.07 Å, none at 4.42 Å and half at 6.81 Å", "energy_meV_per_magnetic_atom": -172}, {"order": "spins opposed in none of the Cu–Cu pairs at 3.37 Å, all at 4.07 Å, all at 4.42 Å and half at 6.81 Å", "energy_meV_per_magnetic_atom": -172}, {"order": "parallel spins (0.3 μB on Cu)", "energy_meV_per_magnetic_atom": 0}]}, "structure": {"cell": {"a": 13.683, "b": 4.054, "c": 7.779, "beta": 106.2}, "sites": [["Rb", "4i", 0.138, 0, 0.0634], ["Cu", "4i", 0.4917, 0, 0.7128], ["Ac", "4i", 0.1506, 0, 0.5863], ["O", "4i", 0.0082, 0, 0.3015], ["O", "4i", 0.3429, 0, 0.6302], ["O", "4i", 0.3614, 0, 0.223]], "relaxed_in": "r²SCAN+U (U = 3 eV on Cu)", "starting_structure": "a calculated one from the Alexandria database"}, "ground_state": {"method": "r²SCAN+U", "program": "dft", "energy_above_hull_meV_per_atom": 10}, "notes_on_the_results": {"notes": ["By their coarse meshes of k-points, the list's energies can be several meV off.", "Spins are opposed in all of the Cu–Cu pairs at 3.38 Å and in all at 4.05 Å. The pairs that O bridges at over 140° are Cu–O–Cu at 4.05 Å (174°), all opposed.", "This is the lowest state found from 14 collinear starts. The list's distances and energies, per Cu, are from rougher runs with fewer k-points, on the structure relaxed from parallel spins. With the two compared states relaxed and with the full k-points, this state lies 164 meV per Cu below parallel spins. The list leaves out further states, from −4.2 up. In the list, the state at 0 is a metal.", "The electrons with a U may settle in several states, and this is the lowest that a search found in this cell."]}}